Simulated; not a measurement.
{"formula": "La3Ir7Ge2", "space_group": "R-3m", "property": "orbital make-up of the electronic states", "method": {"name": "r²SCAN, with Löwdin's projections of the states", "program": "our DFT code", "known_error": "In our tests on 61 crystals, our DFT code and VASP agreed within 0.05 eV on a centre and 1 point on a share nine times in ten, but another choice of orbitals often changes a share by 10 to 60% of itself, and typically moves a centre by 0.1 eV, or by 0.3 for an early metal's d and 0.7 for a metal's p."}, "notes": ["Our DFT code projects the states on free atoms' orbitals, made orthogonal by Löwdin's method, and our own script averages over energy, so counts and shares are approximate.", "A shell's centre is the mean energy of the middle 80% of its filled states, over all its element's atoms, and its marks are the means around their 10% and 90% points. Its count includes its share of the bonds, so a formally empty shell has one too.", "Energies are from the Fermi level, and states are counted down to −12 eV, or −17 for La 5d, Ge 4s and Ge 4p. A shell may have gaps between its marks, so its centre is a mean and needn't be a level. Weight in a distant band can pull a mark far out, and the centre too.", "Densities of states are of both spins, and are converged to about 5%, except beside narrow peaks and in dips. Those at the Fermi level are averaged over about 0.1 eV, so beside a steep edge they take in its tail.", "The rest of the states lies in shells that aren't named, such as most elements' outer s, or in no orbital, as between the atoms. Most metals' empty p shells aren't projected on, so their neighbours' counts and shares take in part of that weight.", "The d shell of La is wide enough to take in part of the neighbours' states, so its weight in the filled states and at the Fermi level can be too high.", "The f shell of La is empty in the free atom, so its count is mixed in from other states, and its weight in the filled states and at the Fermi level depends much on the projection.", "These states are calculated without spin–orbit coupling, which would split Ir 5d."], "structure": {"cell": {"a": 5.587, "c": 24.504}, "sites": [["La", "3a", 0, 0, 0], ["La", "6c", 0, 0, 0.1414], ["Ir", "3b", 0, 0, 0.5], ["Ir", "18h", 0.167, 0.833, 0.255], ["Ge", "6c", 0, 0, 0.3341]], "relaxed_in": "r²SCAN", "starting_structure": "a calculated one from the Alexandria database"}, "values": {"filled_shells": {"La 5d": {"electrons_per_atom": 2.2, "centre_eV": -2.98, "lower_mark_eV": -6.5, "upper_mark_eV": -0.6}, "La 4f": {"electrons_per_atom": 0.2, "centre_eV": -2.08, "lower_mark_eV": -4.6, "upper_mark_eV": -0.4}, "Ir 5d": {"electrons_per_atom": 8.0, "centre_eV": -2.94, "lower_mark_eV": -5.3, "upper_mark_eV": -0.9}, "Ge 4s": {"electrons_per_atom": 1.3, "centre_eV": -9.94, "lower_mark_eV": -11.5, "upper_mark_eV": -3.6}, "Ge 4p": {"electrons_per_atom": 2.7, "centre_eV": -4.75, "lower_mark_eV": -7.2, "upper_mark_eV": -1.3}}, "states_at_the_fermi_level_per_eV_per_atom": 0.67, "mean_states_per_eV_per_atom_in_ranges_from_the_fermi_level": {"−1.5 to 0 eV": 0.88, "−0.3 to 0 eV": 0.62, "0 to 0.3 eV": 0.63, "0 to 1.5 eV": 0.49}, "shares_at_the_fermi_level_percent": {"Ir 5d": 63, "La 5d": 13, "Ge 4p": 9, "La 4f": 3, "Ge 4s": 1, "the rest": 11}, "states_at_the_fermi_level_per_eV_per_atom_of_its_element": {"La 5d": 0.35, "La 4f": 0.077, "Ir 5d": 0.73, "Ge 4s": 0.027, "Ge 4p": 0.38}}, "ground_state": {"method": "r²SCAN", "program": "our DFT code", "energy_above_hull_meV_per_atom": 44, "magnetic_order": "none"}, "notes_on_the_results": {"notes": ["Within 1.5 eV of the Fermi level the density of states, per eV and atom and averaged over about 0.1 eV, is highest (1.58) at −1.30 eV. Within 1.5 eV of the Fermi level it is lowest (0.25) at +0.80 eV."]}, "run_times": {"this_property": ["Our DFT code, r²SCAN single point with density of states (12 atoms, 8×8×8 k-mesh, 14×14×14 k-mesh for the density of states): 45 s on 16 vCPUs (AMD EPYC)."]}}